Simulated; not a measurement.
{"material": "amorphous BNbO₄ on Ge", "family": "amorphous insulators on silicon, germanium and other cubic channels", "design": {"channel": "Ge", "host": "B", "guest": "Nb", "share": 0.5, "nitrogen": 0}, "what": "one periodic stack of amorphous BNbO₄ and Ge(001), with two interfaces", "formula": "Nb23B23Ge88O108", "method": "A stack is periodic, with two abrupt interfaces on Ge(001), and has no native oxide, interlayer, hydrogen or fixed charge. The insulator has just enough extra anions to take the electrons of the faces' cut bonds. The insulator was melted and quenched between the faces by the learned potential PET-MAD, with every mass set to 25 u, under restraints that keep the channel whole, its back bonds free of anions, the anions apart and the film unpolarised. Then r²SCAN relaxed it for up to about eight steps at one k-point, with the channel's inner planes held, and lined up the two sides by the potentials at their atoms. The insulator's edges are medians over 6 cells of the glass alone, which PET-MAD quenched and r²SCAN relaxed. They are from PBE0 with 1/ε∞ of exact exchange, in one snapshot of PET-MAD's zero-point and 300 K vibrations. The channel's edges are HSE06's at r²SCAN's lattice, with the valence edge raised as spin–orbit coupling raises r²SCAN's. The code is our DFT code, but for the channel's lattice and spin–orbit shift and the glass's ε∞, which are VASP's.", "check_against_measurements": {"summary": "This method failed its check, against internal photoemission from one group on 12 channels and photoemission from seven groups on silicon. Between channels, a change in the insulator's conduction edge over the channel's valence edge was 0.68 eV off (root mean square), where 0.5 was allowed and predicting no change gives 0.70. A change of insulator was 0.69 eV off for electrons, against 0.64, and 0.87 for holes, against 0.92. Without silica, both were about twice as far off as predicting no change. Against internal photoemission, the conduction edges of insulators other than silica lay 0.5 eV too low on silicon, on average, and 0.5 eV too high on germanium. Barriers for holes were 0.7 eV too high on average, and Al₂O₃'s and HfO₂'s on silicon 0.9 to 2.3 eV too high. Nine of the alloy channels weren't compared, SiGe among them. The channel's gap, which the barrier for electrons subtracts, is unchecked, as are the density, the permittivity and the bonds.", "properties": {}}, "caveats": ["The potential feels no long-range field, and it sets where the ions near the interface end up, and so the interface's dipole. Melting eight pairs again in r²SCAN moved their mean barriers by up to 0.7 eV, and the standard errors leave that out.", "A stack has a gap if r²SCAN gives it over 0.3 eV at its one k-point. The others are averaged in, and the mean is unsound if they are the majority.", "By our own rule, a cell is partly crystallised if its cations' strongest Bragg peak is over half a perfect crystal's. Glassy ones have 0.15 to 0.4 of it, and some lie between.", "The hybrid's gaps of these glasses can miss those of real films by about 2 eV either way. Silica's is 9.9 eV against a measured 8.9 (Afanas'ev and Stesmans, 2000)."], "this_stack": {"electron_barrier_ev": 1.455, "hole_barrier_ev": 3.943, "r2scan_gap_at_one_k_point_ev": 0.769}, "mean_of_all_stacks": {"electron_barrier_ev": 1.481, "hole_barrier_ev": 3.916, "percent_with_a_gap": 90.0}, "partly_crystallised": false, "strongest_bragg_peak_of_the_cations": 0.214, "mean_atom_of_the_channel_faces": {"bonds_to_insulator_anions": 2.125, "bonds_to_insulator_cations": 0.0, "bonds_along_the_face": 0.0, "share_with_under_four_bonds": 0.0}, "largest_force_left_ev_angstrom": 0.109, "quench_ps": 13.8, "structure_from_learned_potential": {"lattice_angstrom": [[11.361, 0.0, 0.0], [0.0, 11.361, 0.0], [0.0, 0.0, 38.034]], "sites_fractional": [["Ge", 0.9892, 0.9608, 0.3721], ["Ge", 0.2527, 0.3016, 0.3865], ["Ge", 0.0243, 0.5217, 0.3695], ["Ge", 0.2271, 0.7326, 0.3704], ["Ge", 0.5008, 0.0312, 0.3664], ["Ge", 0.7189, 0.2198, 0.3766], ["Ge", 0.4892, 0.479, 0.3768], ["Ge", 0.767, 0.774, 0.3707], ["Ge", 0.1325, 0.374, 0.3357], ["Ge", 0.3588, 0.1517, 0.3348], ["Ge", 0.1241, 0.8688, 0.3309], ["Ge", 0.3809, 0.6223, 0.3386], ["Ge", 0.6239, 0.3687, 0.3376], ["Ge", 0.8773, 0.1209, 0.3412], ["Ge", 0.6231, 0.8836, 0.3356], ["Ge", 0.8732, 0.626, 0.3358], ["Ge", 0.9996, 0.2468, 0.3012], ["Ge", 0.2541, 0.0043, 0.2986], ["Ge", 0.996, 0.7447, 0.2968], ["Ge", 0.2553, 0.5016, 0.2992], ["Ge", 0.5001, 0.2516, 0.2978], ["Ge", 0.7533, 0.0039, 0.2995], ["Ge", 0.5015, 0.7504, 0.3002], ["Ge", 0.7479, 0.4969, 0.3004], ["Ge", 0.125, 0.125, 0.2614], ["Ge", 0.375, 0.375, 0.2614], ["Ge", 0.125, 0.625, 0.2614], ["Ge", 0.375, 0.875, 0.2614], ["Ge", 0.625, 0.125, 0.2614], ["Ge", 0.875, 0.375, 0.2614], ["Ge", 0.625, 0.625, 0.2614], ["Ge", 0.875, 0.875, 0.2614], ["Ge", 0.0, 0.0, 0.224], ["Ge", 0.25, 0.25, 0.224], ["Ge", 0.0, 0.5, 0.224], ["Ge", 0.25, 0.75, 0.224], ["Ge", 0.5, 0.0, 0.224], ["Ge", 0.75, 0.25, 0.224], ["Ge", 0.5, 0.5, 0.224], ["Ge", 0.75, 0.75, 0.224], ["Ge", 0.125, 0.375, 0.1867], ["Ge", 0.375, 0.125, 0.1867], ["Ge", 0.125, 0.875, 0.1867], ["Ge", 0.375, 0.625, 0.1867], ["Ge", 0.625, 0.375, 0.1867], ["Ge", 0.875, 0.125, 0.1867], ["Ge", 0.625, 0.875, 0.1867], ["Ge", 0.875, 0.625, 0.1867], ["Ge", 0.0, 0.25, 0.1494], ["Ge", 0.25, 0.0, 0.1494], ["Ge", 0.0, 0.75, 0.1494], ["Ge", 0.25, 0.5, 0.1494], ["Ge", 0.5, 0.25, 0.1494], ["Ge", 0.75, 0.0, 0.1494], ["Ge", 0.5, 0.75, 0.1494], ["Ge", 0.75, 0.5, 0.1494], ["Ge", 0.125, 0.125, 0.112], ["Ge", 0.375, 0.375, 0.112], ["Ge", 0.125, 0.625, 0.112], ["Ge", 0.375, 0.875, 0.112], ["Ge", 0.625, 0.125, 0.112], ["Ge", 0.875, 0.375, 0.112], ["Ge", 0.625, 0.625, 0.112], ["Ge", 0.875, 0.875, 0.112], ["Ge", 0.0025, 0.9988, 0.073], ["Ge", 0.2459, 0.2577, 0.0735], ["Ge", 0.0021, 0.4961, 0.0738], ["Ge", 0.257, 0.7463, 0.0756], ["Ge", 0.4935, 0.0032, 0.0748], ["Ge", 0.761, 0.2443, 0.0739], ["Ge", 0.5037, 0.4929, 0.0751], ["Ge", 0.7509, 0.753, 0.0749], ["Ge", 0.1137, 0.3672, 0.0326], ["Ge", 0.3779, 0.1383, 0.0374], ["Ge", 0.1419, 0.8762, 0.0387], ["Ge", 0.3769, 0.6157, 0.0394], ["Ge", 0.6343, 0.371, 0.0388], ["Ge", 0.8911, 0.1309, 0.0332], ["Ge", 0.6188, 0.876, 0.0396], ["Ge", 0.8836, 0.6318, 0.0387], ["Ge", 0.0345, 0.2177, 0.9834], ["Ge", 0.2453, 0.0216, 0.0014], ["Ge", 0.0368, 0.7337, 0.0028], ["Ge", 0.2381, 0.513, 0.0004], ["Ge", 0.5348, 0.2295, 0.0002], ["Ge", 0.7332, 0.0164, 0.0054], ["Ge", 0.5217, 0.7202, 0.004], ["Ge", 0.7377, 0.5221, 0.0052], ["O", 0.4611, 0.3215, 0.6739], ["O", 0.4583, 0.3352, 0.7362], ["O", 0.6509, 0.5076, 0.5247], ["O", 0.186, 0.5862, 0.5012], ["B", 0.0142, 0.7143, 0.7693], ["B", 0.9737, 0.7937, 0.855], ["Nb", 0.0783, 0.2621, 0.7903], ["O", 0.458, 0.7344, 0.7617], ["B", 0.3347, 0.6181, 0.8989], ["O", 0.3343, 0.3952, 0.6142], ["O", 0.0311, 0.2278, 0.507], ["O", 0.8933, 0.2281, 0.8851], ["O", 0.6615, 0.7041, 0.8392], ["O", 0.3477, 0.9879, 0.9668], ["O", 0.5103, 0.8451, 0.8278], ["O", 0.1247, 0.1063, 0.8116], ["O", 0.4448, 0.1936, 0.8262], ["O", 0.04, 0.3444, 0.8336], ["O", 0.5733, 0.9356, 0.9305], ["O", 0.2353, 0.2669, 0.5733], ["O", 0.2185, 0.9187, 0.8554], ["O", 0.1621, 0.3626, 0.4205], ["Nb", 0.0722, 0.6247, 0.6374], ["B", 0.6324, 0.3854, 0.8833], ["O", 0.8997, 0.7172, 0.779], ["O", 0.8843, 0.4631, 0.8818], ["Nb", 0.1338, 0.1053, 0.6518], ["O", 0.7473, 0.2817, 0.4181], ["O", 0.2678, 0.3873, 0.4977], ["B", 0.7574, 0.337, 0.7028], ["O", 0.8806, 0.8634, 0.3903], ["O", 0.032, 0.6949, 0.7326], ["Nb", 0.818, 0.5448, 0.9214], ["O", 0.9918, 0.5003, 0.716], ["O", 0.1451, 0.6299, 0.9828], ["O", 0.0798, 0.9336, 0.761], ["O", 0.5268, 0.3268, 0.8885], ["O", 0.6402, 0.3395, 0.7069], ["O", 0.2633, 0.1609, 0.4088], ["Nb", 0.7915, 0.6473, 0.8116], ["O", 0.9303, 0.5937, 0.6479], ["Nb", 0.258, 0.0026, 0.4199], ["O", 0.8221, 0.4939, 0.8158], ["Nb", 0.4042, 0.3835, 0.9278], ["O", 0.628, 0.8649, 0.8775], ["O", 0.2373, 0.2327, 0.6358], ["O", 0.2635, 0.7969, 0.4126], ["O", 0.3111, 0.6796, 0.8258], ["O", 0.0717, 0.6195, 0.5859], ["O", 0.1669, 0.5023, 0.653], ["O", 0.3592, 0.5115, 0.6997], ["Nb", 0.883, 0.3428, 0.8488], ["O", 0.7768, 0.9172, 0.9721], ["O", 0.2257, 0.3169, 0.7776], ["B", 0.2725, 0.2992, 0.6061], ["O", 0.8753, 0.2171, 0.8092], ["O", 0.0033, 0.7907, 0.961], ["O", 0.0982, 0.9848, 0.4057], ["B", 0.2146, 0.0277, 0.5008], ["O", 0.2191, 0.6057, 0.9075], ["O", 0.8318, 0.0361, 0.7796], ["O", 0.3787, 0.7284, 0.8903], ["O", 0.8384, 0.9492, 0.9012], ["O", 0.1858, 0.9964, 0.6882], ["O", 0.2803, 0.2914, 0.9121], ["Nb", 0.7603, 0.5097, 0.4946], ["B", 0.254, 0.4986, 0.4846], ["O", 0.58, 0.0725, 0.8818], ["O", 0.9933, 0.3805, 0.7657], ["B", 0.6024, 0.8043, 0.8475], ["O", 0.9008, 0.5687, 0.5198], ["O", 0.9741, 0.4574, 0.4097], ["O", 0.6941, 0.336, 0.8552], ["B", 0.109, 0.8376, 0.5066], ["Nb", 0.1352, 0.9441, 0.8106], ["O", 0.4969, 0.296, 0.9597], ["O", 0.4072, 0.9697, 0.3999], ["O", 0.0897, 0.4271, 0.5418], ["Nb", 0.26, 0.7087, 0.4587], ["O", 0.7668, 0.3551, 0.4756], ["B", 0.9698, 0.2142, 0.9128], ["Nb", 0.7398, 0.8702, 0.9255], ["O", 0.6701, 0.4731, 0.904], ["O", 0.4225, 0.9363, 0.8883], ["O", 0.3031, 0.5406, 0.4546], ["O", 0.1208, 0.7616, 0.6661], ["O", 0.1777, 0.5528, 0.7437], ["O", 0.9029, 0.2145, 0.4566], ["B", 0.8822, 0.1914, 0.6803], ["O", 0.4109, 0.5258, 0.9008], ["O", 0.9643, 0.911, 0.7072], ["Nb", 0.3085, 0.4049, 0.6667], ["B", 0.1678, 0.27, 0.9253], ["O", 0.7705, 0.7014, 0.9211], ["O", 0.9316, 0.207, 0.9469], ["O", 0.6314, 0.6221, 0.9878], ["Nb", 0.3149, 0.4137, 0.744], ["O", 0.6118, 0.1132, 0.3889], ["O", 0.5629, 0.5307, 0.4151], ["O", 0.6867, 0.1294, 0.8149], ["B", 0.0719, 0.5767, 0.7296], ["O", 0.6359, 0.1214, 0.986], ["O", 0.0237, 0.3813, 0.4654], ["Nb", 0.3793, 0.8657, 0.9345], ["O", 0.3607, 0.5378, 0.7746], ["B", 0.5219, 0.3292, 0.7044], ["O", 0.6641, 0.659, 0.7714], ["B", 0.9362, 0.4172, 0.7363], ["Nb", 0.1776, 0.2887, 0.5275], ["Nb", 0.1239, 0.8533, 0.707], ["O", 0.3898, 0.3711, 0.3933], ["O", 0.0881, 0.2177, 0.9038], ["O", 0.8907, 0.7115, 0.8479], ["O", 0.708, 0.598, 0.455], ["O", 0.2374, 0.1352, 0.5138], ["Nb", 0.0523, 0.5905, 0.5379], ["O", 0.232, 0.3293, 0.7045], ["O", 0.851, 0.1162, 0.7069], ["B", 0.8045, 0.2812, 0.4492], ["O", 0.1259, 0.8005, 0.4726], ["B", 0.6499, 0.6095, 0.4236], ["O", 0.1189, 0.0845, 0.9819], ["O", 0.2261, 0.8197, 0.9351], ["O", 0.9846, 0.1724, 0.6621], ["O", 0.2479, 0.7811, 0.7327], ["B", 0.9856, 0.272, 0.4772], ["O", 0.0627, 0.7596, 0.5295], ["O", 0.6799, 0.7004, 0.4019], ["O", 0.8133, 0.2868, 0.674], ["O", 0.8252, 0.3797, 0.7296], ["B", 0.5599, 0.6958, 0.7672], ["O", 0.1122, 0.0194, 0.6159], ["O", 0.3276, 0.4644, 0.9645], ["O", 0.4522, 0.7533, 0.9634], ["O", 0.1257, 0.6267, 0.3875], ["B", 0.5485, 0.9588, 0.8937], ["O", 0.0393, 0.7774, 0.8851], ["O", 0.3758, 0.7675, 0.4808], ["B", 0.0544, 0.3996, 0.4305], ["Nb", 0.9402, 0.0343, 0.7417], ["O", 0.8031, 0.4702, 0.9655], ["O", 0.1096, 0.716, 0.7907], ["Nb", 0.2809, 0.6876, 0.7744], ["O", 0.9825, 0.5805, 0.9288], ["O", 0.9964, 0.8863, 0.8329], ["Nb", 0.3515, 0.8271, 0.845], ["O", 0.2665, 0.0006, 0.4682], ["O", 0.1436, 0.9483, 0.517], ["O", 0.0371, 0.1614, 0.7494], ["Nb", 0.0925, 0.7041, 0.9255], ["B", 0.7969, 0.1286, 0.8018], ["O", 0.2874, 0.8705, 0.796], ["Nb", 0.5748, 0.1916, 0.8489], ["O", 0.143, 0.3054, 0.9585]]}, "structure_after_r2scan": {"lattice_angstrom": [[11.361, 0.0, 0.0], [0.0, 11.361, 0.0], [0.0, 0.0, 38.034]], "sites_fractional": [["Ge", 0.9805, 0.9639, 0.3709], ["Ge", 0.251, 0.308, 0.385], ["Ge", 0.0179, 0.5257, 0.3725], ["Ge", 0.2196, 0.7359, 0.371], ["Ge", 0.4961, 0.0386, 0.3654], ["Ge", 0.7099, 0.2273, 0.3743], ["Ge", 0.4845, 0.4828, 0.3748], ["Ge", 0.7599, 0.782, 0.3683], ["Ge", 0.1258, 0.3821, 0.3368], ["Ge", 0.3539, 0.1576, 0.3339], ["Ge", 0.1191, 0.872, 0.3311], ["Ge", 0.3756, 0.6282, 0.3391], ["Ge", 0.6175, 0.3728, 0.3356], ["Ge", 0.8726, 0.1266, 0.3413], ["Ge", 0.6174, 0.8909, 0.3342], ["Ge", 0.8688, 0.6284, 0.337], ["Ge", 0.9997, 0.2488, 0.301], ["Ge", 0.2545, 0.0048, 0.2983], ["Ge", 0.9953, 0.7429, 0.2969], ["Ge", 0.254, 0.503, 0.2993], ["Ge", 0.4982, 0.2498, 0.2965], ["Ge", 0.7532, 0.0063, 0.2987], ["Ge", 0.5004, 0.7511, 0.2995], ["Ge", 0.7484, 0.4978, 0.2996], ["Ge", 0.125, 0.125, 0.2614], ["Ge", 0.375, 0.375, 0.2614], ["Ge", 0.125, 0.625, 0.2614], ["Ge", 0.375, 0.875, 0.2614], ["Ge", 0.625, 0.125, 0.2614], ["Ge", 0.875, 0.375, 0.2614], ["Ge", 0.625, 0.625, 0.2614], ["Ge", 0.875, 0.875, 0.2614], ["Ge", 0.0, 0.0, 0.224], ["Ge", 0.25, 0.25, 0.224], ["Ge", 0.0, 0.5, 0.224], ["Ge", 0.25, 0.75, 0.224], ["Ge", 0.5, 0.0, 0.224], ["Ge", 0.75, 0.25, 0.224], ["Ge", 0.5, 0.5, 0.224], ["Ge", 0.75, 0.75, 0.224], ["Ge", 0.125, 0.375, 0.1867], ["Ge", 0.375, 0.125, 0.1867], ["Ge", 0.125, 0.875, 0.1867], ["Ge", 0.375, 0.625, 0.1867], ["Ge", 0.625, 0.375, 0.1867], ["Ge", 0.875, 0.125, 0.1867], ["Ge", 0.625, 0.875, 0.1867], ["Ge", 0.875, 0.625, 0.1867], ["Ge", 0.0, 0.25, 0.1494], ["Ge", 0.25, 0.0, 0.1494], ["Ge", 0.0, 0.75, 0.1494], ["Ge", 0.25, 0.5, 0.1494], ["Ge", 0.5, 0.25, 0.1494], ["Ge", 0.75, 0.0, 0.1494], ["Ge", 0.5, 0.75, 0.1494], ["Ge", 0.75, 0.5, 0.1494], ["Ge", 0.125, 0.125, 0.112], ["Ge", 0.375, 0.375, 0.112], ["Ge", 0.125, 0.625, 0.112], ["Ge", 0.375, 0.875, 0.112], ["Ge", 0.625, 0.125, 0.112], ["Ge", 0.875, 0.375, 0.112], ["Ge", 0.625, 0.625, 0.112], ["Ge", 0.875, 0.875, 0.112], ["Ge", 0.9995, 0.0004, 0.0731], ["Ge", 0.2442, 0.2585, 0.0739], ["Ge", 0.999, 0.4977, 0.0742], ["Ge", 0.2536, 0.7484, 0.0759], ["Ge", 0.4921, 0.0037, 0.0749], ["Ge", 0.7577, 0.246, 0.0738], ["Ge", 0.4995, 0.4962, 0.0754], ["Ge", 0.7476, 0.7545, 0.0749], ["Ge", 0.1072, 0.3652, 0.0335], ["Ge", 0.3722, 0.1362, 0.0372], ["Ge", 0.1346, 0.874, 0.0384], ["Ge", 0.3689, 0.6164, 0.039], ["Ge", 0.627, 0.3714, 0.039], ["Ge", 0.8807, 0.126, 0.0325], ["Ge", 0.613, 0.8746, 0.0387], ["Ge", 0.8758, 0.6297, 0.0383], ["Ge", 0.0206, 0.2158, 0.9856], ["Ge", 0.2349, 0.0212, 0.002], ["Ge", 0.0278, 0.7313, 0.0034], ["Ge", 0.2261, 0.5121, 0.0019], ["Ge", 0.5268, 0.2309, 0.0007], ["Ge", 0.7222, 0.0145, 0.0039], ["Ge", 0.51, 0.7224, 0.0037], ["Ge", 0.7261, 0.5232, 0.0055], ["O", 0.414, 0.3214, 0.6683], ["O", 0.4159, 0.33, 0.7304], ["O", 0.6188, 0.5307, 0.5203], ["O", 0.1571, 0.6028, 0.5019], ["B", 0.9753, 0.7126, 0.7697], ["B", 0.9434, 0.7866, 0.8555], ["Nb", 0.0369, 0.2506, 0.7867], ["O", 0.4189, 0.724, 0.7601], ["B", 0.3106, 0.6102, 0.8981], ["O", 0.2784, 0.3796, 0.6101], ["O", 0.9678, 0.2409, 0.5109], ["O", 0.8781, 0.2259, 0.8862], ["O", 0.6273, 0.6872, 0.8412], ["O", 0.3295, 0.9874, 0.9653], ["O", 0.4778, 0.8264, 0.8259], ["O", 0.0884, 0.094, 0.8069], ["O", 0.4127, 0.2093, 0.8246], ["O", 0.0109, 0.3384, 0.8295], ["O", 0.5465, 0.9402, 0.927], ["O", 0.1682, 0.2585, 0.5696], ["O", 0.1873, 0.9117, 0.8529], ["O", 0.1703, 0.3738, 0.4207], ["Nb", 0.0184, 0.6125, 0.6357], ["B", 0.6119, 0.3798, 0.8834], ["O", 0.8624, 0.7221, 0.7806], ["O", 0.8624, 0.46, 0.8807], ["Nb", 0.0819, 0.0868, 0.6471], ["O", 0.726, 0.3083, 0.4139], ["O", 0.2401, 0.4054, 0.5031], ["B", 0.7125, 0.3266, 0.6965], ["O", 0.8727, 0.867, 0.3899], ["O", 0.9866, 0.6859, 0.7334], ["Nb", 0.7954, 0.5447, 0.9209], ["O", 0.9521, 0.4942, 0.7137], ["O", 0.1308, 0.6248, 0.9831], ["O", 0.0375, 0.9211, 0.7584], ["O", 0.5064, 0.3219, 0.888], ["O", 0.5959, 0.3431, 0.7001], ["O", 0.2529, 0.1654, 0.4065], ["Nb", 0.7589, 0.6426, 0.8125], ["O", 0.8755, 0.5772, 0.6438], ["Nb", 0.2501, 0.0076, 0.4178], ["O", 0.7957, 0.4907, 0.8148], ["Nb", 0.3888, 0.3809, 0.9291], ["O", 0.5966, 0.858, 0.8752], ["O", 0.1787, 0.2203, 0.6319], ["O", 0.2574, 0.8034, 0.4129], ["O", 0.2717, 0.6697, 0.8234], ["O", 0.0288, 0.6331, 0.5854], ["O", 0.1141, 0.487, 0.6491], ["O", 0.3022, 0.5012, 0.696], ["Nb", 0.8583, 0.3363, 0.8495], ["O", 0.756, 0.9235, 0.9674], ["O", 0.1819, 0.3062, 0.7727], ["B", 0.2111, 0.2867, 0.6019], ["O", 0.8453, 0.208, 0.8095], ["O", 0.9892, 0.7859, 0.9616], ["O", 0.0899, 0.9897, 0.4043], ["B", 0.1816, 0.0467, 0.4946], ["O", 0.1959, 0.597, 0.9079], ["O", 0.795, 0.0297, 0.7794], ["O", 0.3495, 0.7188, 0.8866], ["O", 0.8115, 0.9387, 0.8962], ["O", 0.1385, 0.9813, 0.6836], ["O", 0.2667, 0.2846, 0.9146], ["Nb", 0.7319, 0.5373, 0.4913], ["B", 0.2314, 0.5138, 0.4883], ["O", 0.5477, 0.0654, 0.8756], ["O", 0.947, 0.3631, 0.7609], ["B", 0.5684, 0.7896, 0.847], ["O", 0.8712, 0.5975, 0.5158], ["O", 0.9751, 0.455, 0.4133], ["O", 0.674, 0.33, 0.8552], ["B", 0.0833, 0.8545, 0.504], ["Nb", 0.1003, 0.9313, 0.8077], ["O", 0.4891, 0.2989, 0.9601], ["O", 0.4009, 0.9765, 0.3987], ["O", 0.0462, 0.4468, 0.5394], ["Nb", 0.241, 0.7211, 0.4597], ["O", 0.7521, 0.3869, 0.4708], ["B", 0.9551, 0.2126, 0.9143], ["Nb", 0.7116, 0.8694, 0.9226], ["O", 0.6493, 0.4685, 0.9037], ["O", 0.3922, 0.9288, 0.886], ["O", 0.2893, 0.5545, 0.4596], ["O", 0.0663, 0.7428, 0.6664], ["O", 0.1328, 0.5442, 0.7443], ["O", 0.8703, 0.229, 0.4536], ["B", 0.8303, 0.1687, 0.6767], ["O", 0.391, 0.5218, 0.9013], ["O", 0.919, 0.8976, 0.7055], ["Nb", 0.254, 0.3908, 0.6624], ["B", 0.1526, 0.268, 0.927], ["O", 0.7427, 0.6992, 0.9216], ["O", 0.9179, 0.2023, 0.9482], ["O", 0.6191, 0.6226, 0.9884], ["Nb", 0.2725, 0.4057, 0.7394], ["O", 0.6089, 0.1176, 0.3882], ["O", 0.5532, 0.5368, 0.4138], ["O", 0.6485, 0.1376, 0.81], ["B", 0.0283, 0.5695, 0.7296], ["O", 0.6251, 0.1218, 0.9859], ["O", 0.0322, 0.3566, 0.4659], ["Nb", 0.36, 0.865, 0.9339], ["O", 0.3225, 0.5263, 0.7708], ["B", 0.4777, 0.3286, 0.6982], ["O", 0.6274, 0.6601, 0.7727], ["B", 0.8945, 0.4058, 0.7314], ["Nb", 0.1246, 0.3046, 0.5236], ["Nb", 0.0791, 0.8423, 0.7054], ["O", 0.3902, 0.3728, 0.3922], ["O", 0.0727, 0.2184, 0.9049], ["O", 0.8578, 0.7055, 0.8496], ["O", 0.6881, 0.6302, 0.452], ["O", 0.1875, 0.161, 0.5036], ["Nb", 0.0199, 0.6128, 0.5364], ["O", 0.1876, 0.3122, 0.7008], ["O", 0.8027, 0.1006, 0.7053], ["B", 0.7812, 0.3062, 0.4452], ["O", 0.1024, 0.8106, 0.471], ["B", 0.633, 0.6247, 0.42], ["O", 0.1081, 0.0838, 0.9834], ["O", 0.2086, 0.8122, 0.9349], ["O", 0.9295, 0.1437, 0.6577], ["O", 0.2042, 0.77, 0.731], ["B", 0.9505, 0.2723, 0.4772], ["O", 0.0376, 0.7807, 0.5287], ["O", 0.6562, 0.7084, 0.3953], ["O", 0.7614, 0.2631, 0.6692], ["O", 0.7855, 0.3702, 0.7219], ["B", 0.5221, 0.6917, 0.7673], ["O", 0.066, 0.9997, 0.6114], ["O", 0.3121, 0.4604, 0.9655], ["O", 0.4408, 0.7565, 0.9626], ["O", 0.1197, 0.6316, 0.3899], ["B", 0.5183, 0.9552, 0.8899], ["O", 0.0148, 0.7708, 0.8846], ["O", 0.3471, 0.784, 0.4846], ["B", 0.0603, 0.3943, 0.4315], ["Nb", 0.8954, 0.0214, 0.7398], ["O", 0.7839, 0.4704, 0.9646], ["O", 0.0731, 0.7143, 0.7903], ["Nb", 0.2422, 0.6765, 0.7727], ["O", 0.9597, 0.5779, 0.9283], ["O", 0.9656, 0.8779, 0.8328], ["Nb", 0.3177, 0.8172, 0.8432], ["O", 0.2511, 0.0099, 0.4664], ["O", 0.1114, 0.9692, 0.5123], ["O", 0.9943, 0.1461, 0.7455], ["Nb", 0.0717, 0.7, 0.9251], ["B", 0.7619, 0.1263, 0.8002], ["O", 0.2532, 0.8612, 0.7936], ["Nb", 0.5434, 0.1946, 0.8462], ["O", 0.1268, 0.3046, 0.9599]]}, "definitions": "The barrier for holes is the channel's valence edge less the insulator's, and that for electrons is the insulator's conduction edge less the channel's. By our own rule, the glass's valence edge passes over one filled level for every 20 anions, which in oxides usually puts it 0.2 to 0.7 eV under the highest, and with nitrogen can put it further. Its conduction edge passes over up to as many empty levels that are spread over fewer than ten atoms.", "run_times": ["r²SCAN and HSE06 on the channel's crystal in our DFT code (8 atoms): 44 s on 16 vCPUs (Intel Xeon).", "melt, quench and vibrations of the glass with PET-MAD, 6 runs (108 atoms): 1,906 to 2,306 s each on 4 vCPUs (AMD EPYC).", "r²SCAN relaxation of the glass in our DFT code, 6 runs (108 atoms): 277 to 721 s each on 16 vCPUs (AMD EPYC, Intel Xeon).", "levels of the glass in our DFT code, once with HSE06 and twice with dielectric-dependent PBE0, 6 runs (108 atoms): 418 to 646 s each on 16 vCPUs (AMD EPYC, Intel Xeon).", "melt and quench of the insulator on the channel with PET-MAD, 10 runs (242 atoms): 735 to 2,216 s each on 16 vCPUs (AMD EPYC, Intel Xeon).", "r²SCAN relaxation of the stack in our DFT code, 10 runs (242 atoms): 326 to 765 s each on 16 vCPUs (Intel Xeon)."]}